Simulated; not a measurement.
{"formula": "Be2GeSiAs4", "space_group": "I-4", "property": "Seebeck coefficient against doping and temperature", "of": {"carriers": "electrons"}, "method": {"name": "Boltzmann equation at a constant relaxation time, on r²SCAN's bands with spin–orbit coupling", "program": "The DFT code and BoltzTraP2 26.3.1", "known_error": "In our tests on 18 doped crystals with gaps under 1 eV in r²SCAN, it missed 76 measured coefficients by 24 μV/K in the median, and nine in ten by under 100."}, "notes": ["BoltzTraP2 interpolated the bands from 345 k-points that symmetry leaves distinct, and misses further points near the edges by about 2 meV.", "Each mass is that of one parabolic band with as many electrons and the same conductivity or Seebeck coefficient. Those are of the electrons alone, and count the undoped crystal's own among them.", "The values without an axis are for grains of all orientations side by side.", "While one sign of carrier conducts, the coefficient depends on how the relaxation time changes with energy, and not on its length. The second set of values has scattering in proportion to the density of states, which in doped crystals missed measurements by more, nearly always falling short, and sometimes had the wrong sign.", "Doping only moves the Fermi level in the static crystal's bands, which is crude at 10²¹ per cm³. Phonon drag and polarons are left out, and whether the crystal can be so doped or so heated isn't calculated."], "caution": "Some of these results are doubtful; see the notes after them.", "values": {"net_doping_per_cm3": [1e+18, 1e+19, 1e+20, 1e+21], "seebeck_coefficient_microvolt_per_K": {"300 K": [-348, -165, -50, null], "600 K": [-445, -253, -102, null], "900 K": [-393, -320, -160, null]}, "seebeck_coefficient_with_scattering_by_density_of_states_microvolt_per_K": {"300 K": [-292, -117, -15, null], "600 K": [-381, -190, -40, null], "900 K": [-393, -240, -72, null]}, "seebeck_coefficient_by_axis_microvolt_per_K": {"a": {"300 K": [-349, -166, -50, null], "600 K": [-445, -254, -103, null], "900 K": [-404, -321, -162, null]}, "c": {"300 K": [-346, -164, -50, null], "600 K": [-443, -251, -101, null], "900 K": [-361, -316, -156, null]}}, "conductivity_over_relaxation_time_1e18_per_ohm_m_s": {"300 K": [0.082, 0.79, 6.1, null], "600 K": [0.072, 0.7, 5.7, null], "900 K": [0.075, 0.62, 5.3, null]}, "conductivity_over_relaxation_time_by_axis_1e18_per_ohm_m_s": {"a": {"300 K": [0.091, 0.88, 6.8, null], "600 K": [0.08, 0.78, 6.4, null], "900 K": [0.084, 0.69, 6.0, null]}, "c": {"300 K": [0.063, 0.6, 4.5, null], "600 K": [0.054, 0.53, 4.3, null], "900 K": [0.058, 0.46, 3.9, null]}}, "undoped_seebeck_coefficient_microvolt_per_K": {"600 K": 30, "900 K": 68}, "undoped_seebeck_coefficient_with_scattering_by_density_of_states_microvolt_per_K": {"600 K": -350, "900 K": -242}, "undoped_seebeck_coefficient_by_axis_microvolt_per_K": {"a": {"600 K": -11, "900 K": 34}, "c": {"600 K": 133, "900 K": 153}}, "undoped_conductivity_over_relaxation_time_1e18_per_ohm_m_s": {"600 K": 0.0017, "900 K": 0.042}, "undoped_conductivity_over_relaxation_time_by_axis_1e18_per_ohm_m_s": {"a": {"600 K": 0.0019, "900 K": 0.045}, "c": {"600 K": 0.0015, "900 K": 0.036}}, "undoped_carriers_of_each_sign_per_cm3": {"600 K": 1.2e+16, "900 K": 3.3e+17}, "fermi_level_above_the_conduction_band_bottom_eV": {"300 K": [-0.04, 0.04, 0.2, null], "600 K": [-0.14, -0.01, 0.18, null], "900 K": [-0.26, -0.08, 0.15, null]}, "conductivity_mass_in_electron_masses": {"300 K": [0.34, 0.36, 0.46, null], "600 K": [0.39, 0.4, 0.49, null], "900 K": [0.45, 0.46, 0.53, null]}, "seebeck_mass_in_electron_masses": {"300 K": [0.32, 0.33, 0.36, null], "600 K": [0.34, 0.35, 0.4, null], "900 K": [0.39, 0.4, 0.48, null]}, "highest_power_factor_over_relaxation_time_1e10_W_per_m_K2_s": {"300 K": 4.2, "600 K": 20, "900 K": 45}, "doping_at_that_power_factor_per_cm3": {"300 K": 7e+20, "600 K": 7e+20, "900 K": 8e+20}, "seebeck_coefficient_at_that_power_factor_microvolt_per_K": {"300 K": -40, "600 K": -81, "900 K": -116}, "with_a_coefficient_of_at_least_100_microvolt_per_K": {"highest_power_factor_over_relaxation_time_1e10_W_per_m_K2_s": {"300 K": 2.2, "600 K": 6.1}, "doping_at_that_power_factor_per_cm3": {"300 K": 1e+19, "600 K": 6e+19}, "seebeck_coefficient_at_that_power_factor_microvolt_per_K": {"300 K": -139, "600 K": -127}}, "gap_of_these_bands_eV": 0.77}, "structure": {"cell": {"a": 5.367, "c": 10.745}, "sites": [["Be", "2a", 0, 0, 0], ["Be", "2c", 0, 0.5, 0.25], ["Ge", "2b", 0, 0, 0.5], ["Si", "2d", 0, 0.5, 0.75], ["As", "8g", 0.2274, 0.2441, 0.1273]], "relaxed_in": "r²SCAN", "starting_structure": "a calculated one from the Open Quantum Materials Database"}, "ground_state": {"method": "r²SCAN", "program": "dft", "energy_above_hull_meV_per_atom": 0, "magnetic_order": "none"}, "notes_on_the_results": {"notes": ["The undoped crystal's own electrons and holes change the coefficient by 10 μV/K or more up to 10¹⁸ per cm³ at 900 K, and the second set's often at heavier doping and lower temperature too. Those values hang on the gap, and on giving electrons and holes the same relaxation time. r²SCAN usually makes a gap too narrow. HSE06 gives these bands a gap of 1.15 eV.", "The bands have a gap of 0.77 eV, against a gap of 0.87 eV without spin–orbit coupling.", "Within 0.3 eV of their bottom, the conduction bands have minima at the zone-boundary point k = (0, 0, 1) (one valley). Here k is in the reciprocal axes of the conventional cell. Valleys with a barrier of under 15 meV between them count as one.", "The undoped values hang on the gap, and the coefficient above all on the assumption that electrons and holes have the same relaxation time. At 600 and 900 K the two sets disagree even in its sign, so the bands alone don't settle it. At 600 K they hold only for a perfect crystal, since a real one's defects can outnumber so few carriers. At 300 K the gap is too wide for the sums to give them.", "A null Seebeck coefficient at one doping is where the Fermi level would lie over 0.5 eV beyond the gap, which wasn't calculated.", "The highest power factor is sought among the dopings of 10¹⁷ to 10²¹ per cm³ that give the coefficient the carriers' own sign, and leave the Fermi level within 0.5 eV of the gap. At 300, 600 and 900 K it is still rising at one of those limits. At 300 and 600 K its coefficient is under 100 μV/K in size, so the carriers' own conduction of heat would leave a poor thermoelectric.", "The remaining notes are on the crystal's structure and ground state.", "At its size, the gap in r²SCAN is typically 20 to 40% too narrow, by our tests, and can be under half the real one."]}, "run_times": {"this_property": ["r²SCAN+SOC single point with band energies, 4 runs (8 atoms, 128 k-points): from 12 s (bands at 27 k-points) to 34 s (bands at 175 k-points) on 16 vCPUs (AMD EPYC), summing to 88 s.", "BoltzTraP2, band interpolation and Boltzmann transport (8 atoms, 14 bands, 345 irreducible k-points): 21 s on 4 vCPUs (AMD EPYC).", "BoltzTraP2, band interpolation and search for valleys (8 atoms, 14 bands, 345 irreducible k-points): 21 s on 4 vCPUs (AMD EPYC).", "Together these used 26 vCPU-minutes."]}}